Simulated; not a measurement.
{"material": "amorphous SiO₂/largely crystalline HfO₂ with an oxide layer of 50% Ba and 50% Th", "family": "dipole layers between amorphous silica and largely crystalline hafnia", "design": {"dopant": "Ba", "codopant": "Th", "share": 50}, "added_cations_1e14_per_cm2": {"Ba": 3.63, "Th": 3.63}, "method": "Learned potentials made this structure. NEP89 quenched the two films, and PET-MAD relaxed them, and then, with every mass set to 25 u, melted the middle of the stack at 5000 K, held it at 3200 K for 4.5 ps, cooled it to 1400 K in 9 ps and then to 100 K, and relaxed it. r²SCAN at 500 eV (PAW, Γ point, dipole correction) then relaxed it for up to 12 steps, towards 0.12 eV/Å. Atoms tagged 0 stayed where the potentials put them, and those tagged 2 moved as one body. The undoped stacks' and crystalline oxides' values were calculated beforehand in the DFT code, with the same PAW files. A threshold shift is the vacuum step of a blank, which is the same stack with a layer of HfO₂, less this stack's.", "check_against_measurements": "This method missed its check: for six elements, differences between mean shifts were 0.32 V off, where 0.25 was allowed and predicting no change gives 0.44. That supports a large change's direction, and not its size. The other quantities are unchecked. No measured shift was compared for Ba. No measured shift was compared for Th.", "limits": "There is no silicon channel, gate metal or fixed charge, and the layer was put at the interface by hand. The potentials have no explicit long-range electrostatics. PET-MAD's energies favour large dipoles more than r²SCAN's do, so it probably exaggerates differences between layers. The slab's free faces can set its gap. The melt's height is fixed by an assumed volume for each oxide, which the added thickness mostly repeats.", "note": "This is one small glass. Its step scatters from glass to glass by 0.6 to 1.2 V, depending on the layer, so only the mean of many is a prediction. A state's shares are as the DFT code divides it among the atoms, and another division would give other shares.", "zero_of_the_shifts": "The blank only adds HfO₂ to HfO₂, which should shift nothing, yet its vacuum step lies 0.26 ± 0.05 V from that of the stack with no layer, for an unknown cause. So the zero of these shifts is unsure by about that much, and those from the blank were mostly more negative than the measured ones.", "threshold_shift_of_all_cells_V": {"mean": -1.018, "standard_error": 0.074, "cells": 128, "mean_from_the_stack_with_no_layer": -0.753}, "r2SCAN": {"vacuum_step_hafnia_less_silica_eV": -0.559, "slab_gap_eV": 4.125, "highest_filled_state_shares": {"O": 0.96, "Si": 0.0, "Hf": 0.04, "Ba": 0.0, "Th": 0.0}, "lowest_empty_state_shares": {"O": 0.49, "Si": 0.02, "Hf": 0.45, "Ba": 0.03, "Th": 0.02}, "threshold_shift_V": -1.0, "largest_force_left_eV_per_angstrom": 0.04, "dopants": {"Ba": {"effective_coordination_number": 6.34, "oxygen_bond_angstrom": 2.764, "share_of_its_oxygens_on_Si": 0.68, "share_of_its_oxygens_on_Hf": 0.5}, "Th": {"effective_coordination_number": 5.56, "oxygen_bond_angstrom": 2.341, "share_of_its_oxygens_on_Si": 0.78, "share_of_its_oxygens_on_Hf": 0.22}}, "Si_O_Si_bridges": 38, "oxygens_on_one_Si": 21, "O_O_bonds": 0}, "structure_from_the_learned_potentials": {"cell_angstrom": [10.5, 10.5, 30.0], "elements": "O O Si O O O O Si Si O O Si O O O Si O O Si Si Si O O Si O O O Si O O Si Si O O O O O Si Si O O O Si Si O O Si O O Si O O O O O O O O O Si O Si Si O O O O Si Si O O Si O Hf O Hf O Hf Hf O O Hf Hf O O O O Hf O O O O O O O Hf O Hf O Hf O Hf O O Hf O O Hf O O O Hf O Hf O O O O O Hf O O O Hf O O O O Hf Hf O Hf Hf Hf O O O Hf O O O O O Hf Ba Th O O O Th Ba O O O Ba O O O O Th O Ba O Th", "tags": "01110100010100111001001000001100110001001010111011101010000110101111011111221112112122221122211211111212211122222222111112111212122112122221122211111111111111111111", "positions_angstrom": [[2.293, 9.936, 7.393], [10.222, 0.24, 11.499], [1.936, 5.682, 14.912], [2.821, 4.928, 11.271], [10.026, 10.475, 7.598], [8.329, 6.971, 12.554], [7.614, 9.796, 6.289], [3.198, 8.731, 6.799], [0.568, 2.601, 8.866], [3.939, 10.276, 13.587], [9.346, 1.275, 5.501], [2.382, 0.092, 13.266], [1.461, 1.271, 8.874], [9.196, 4.045, 5.633], [8.354, 0.253, 9.632], [7.11, 6.688, 9.703], [6.235, 5.566, 13.371], [6.15, 9.936, 8.445], [1.002, 10.329, 8.293], [5.425, 2.44, 10.407], [3.392, 6.002, 7.675], [3.493, 7.612, 7.951], [6.114, 6.837, 11.026], [0.441, 7.893, 5.998], [5.853, 1.203, 6.483], [0.282, 7.858, 7.64], [1.754, 5.787, 7.741], [6.083, 5.442, 6.94], [8.398, 5.898, 10.308], [1.997, 1.634, 12.955], [0.398, 6.431, 8.45], [9.341, 2.633, 6.422], [6.672, 9.556, 11.172], [3.828, 2.74, 10.192], [2.081, 8.043, 5.726], [0.166, 2.857, 7.324], [4.703, 9.292, 6.317], [3.054, 4.1, 9.908], [6.062, 10.117, 6.828], [10.09, 9.16, 5.417], [5.847, 8.159, 13.364], [6.029, 2.026, 8.944], [9.719, 4.256, 15.605], [9.2, 10.286, 6.193], [0.916, 9.357, 9.609], [1.474, 3.735, 9.572], [0.571, 9.408, 11.18], [9.614, 5.577, 7.855], [1.424, 10.009, 14.477], [5.235, 0.85, 17.269], [9.878, 2.406, 10.005], [6.267, 6.156, 8.383], [8.225, 4.864, 15.847], [4.55, 5.86, 6.474], [2.0, 9.596, 11.966], [10.116, 6.56, 5.487], [7.469, 5.895, 6.167], [5.995, 3.833, 6.944], [8.076, 2.392, 7.402], [7.184, 9.62, 9.664], [1.229, 9.903, 18.819], [9.087, 5.544, 6.278], [9.094, 1.145, 10.745], [3.85, 4.76, 8.645], [10.357, 8.082, 11.816], [10.181, 5.248, 12.121], [7.75, 8.133, 9.298], [9.609, 6.567, 11.314], [6.465, 2.39, 7.426], [6.262, 3.692, 10.99], [0.328, 6.549, 10.024], [6.691, 6.971, 12.648], [8.336, 4.697, 18.548], [6.757, 3.465, 19.184], [4.706, 0.52, 22.573], [8.198, 1.782, 24.152], [6.23, 1.802, 20.387], [1.272, 5.725, 20.501], [4.584, 0.58, 20.492], [6.444, 2.933, 24.581], [9.855, 3.522, 14.15], [7.999, 0.698, 20.473], [9.944, 4.368, 23.05], [8.345, 9.66, 14.538], [4.705, 5.77, 22.568], [9.951, 0.491, 24.526], [1.194, 0.525, 22.569], [4.7, 7.029, 24.15], [3.808, 1.103, 16.583], [6.179, 4.43, 20.827], [9.953, 8.183, 24.579], [8.201, 8.498, 22.766], [4.702, 8.497, 22.761], [6.288, 7.973, 17.197], [5.561, 7.404, 20.314], [4.698, 1.782, 24.152], [10.161, 3.29, 16.829], [1.822, 6.525, 17.733], [8.232, 7.534, 18.845], [7.818, 9.35, 16.398], [3.125, 6.606, 19.152], [1.195, 1.782, 24.151], [8.631, 7.456, 16.101], [1.194, 3.249, 22.76], [1.197, 7.033, 24.146], [3.109, 1.72, 20.053], [8.487, 2.403, 19.574], [10.061, 3.584, 18.92], [6.454, 0.492, 24.524], [4.697, 3.244, 22.758], [2.947, 5.74, 24.512], [9.95, 9.62, 23.053], [8.193, 5.775, 22.569], [2.946, 4.363, 23.047], [8.195, 3.248, 22.762], [1.189, 5.773, 22.566], [3.03, 9.797, 20.976], [2.969, 4.742, 20.944], [0.501, 7.255, 19.322], [9.981, 8.963, 18.891], [9.751, 9.67, 16.919], [2.948, 8.18, 24.578], [0.553, 1.94, 19.248], [6.489, 8.619, 19.173], [7.994, 10.088, 18.732], [6.448, 5.74, 24.525], [10.259, 4.491, 20.799], [6.448, 8.182, 24.583], [4.704, 5.702, 20.258], [6.453, 9.615, 23.055], [8.206, 0.524, 22.571], [1.469, 0.583, 20.39], [7.588, 6.181, 17.407], [6.446, 4.367, 23.052], [6.484, 9.812, 20.909], [9.945, 2.934, 24.579], [2.948, 0.491, 24.52], [8.199, 7.03, 24.154], [2.947, 2.932, 24.577], [2.978, 5.804, 16.17], [9.853, 10.023, 20.723], [1.2, 8.5, 22.756], [9.944, 5.741, 24.522], [2.951, 9.616, 23.052], [4.846, 3.68, 15.586], [7.596, 3.853, 12.755], [1.358, 8.049, 16.547], [2.328, 4.316, 14.151], [1.143, 4.841, 18.584], [1.111, 3.587, 12.44], [3.538, 7.382, 11.74], [6.169, 0.069, 16.154], [5.802, 5.179, 18.287], [0.387, 5.548, 15.576], [1.211, 1.078, 16.772], [8.192, 1.7, 11.947], [5.892, 2.294, 17.691], [6.437, 2.476, 13.946], [5.123, 10.289, 18.576], [6.346, 0.189, 13.084], [5.384, 1.263, 11.486], [3.981, 8.681, 15.66], [1.938, 7.005, 13.992], [10.403, 8.288, 14.832]]}, "structure_after_r2SCAN": {"cell_angstrom": [10.5, 10.5, 30.0], "elements": "O O Si O O O O Si Si O O Si O O O Si O O Si Si Si O O Si O O O Si O O Si Si O O O O O Si Si O O O Si Si O O Si O O Si O O O O O O O O O Si O Si Si O O O O Si Si O O Si O Hf O Hf O Hf Hf O O Hf Hf O O O O Hf O O O O O O O Hf O Hf O Hf O Hf O O Hf O O Hf O O O Hf O Hf O O O O O Hf O O O Hf O O O O Hf Hf O Hf Hf Hf O O O Hf O O O O O Hf Ba Th O O O Th Ba O O O Ba O O O O Th O Ba O Th", "tags": "01110100010100111001001000001100110001001010111011101010000110101111011111221112112122221122211211111212211122222222111112111212122112122221122211111111111111111111", "positions_angstrom": [[2.293, 9.936, 7.393], [10.22, 0.256, 11.45], [1.963, 5.678, 14.614], [2.828, 4.961, 11.222], [10.026, 10.475, 7.598], [8.327, 6.93, 12.519], [7.614, 9.796, 6.289], [3.198, 8.731, 6.799], [0.568, 2.601, 8.866], [3.964, 10.182, 13.409], [9.346, 1.275, 5.501], [2.43, 0.064, 13.107], [1.461, 1.271, 8.874], [9.196, 4.045, 5.633], [8.37, 0.26, 9.583], [7.124, 6.701, 9.681], [6.195, 5.583, 13.337], [6.15, 9.936, 8.445], [1.002, 10.329, 8.293], [5.408, 2.448, 10.396], [3.392, 6.002, 7.675], [3.493, 7.612, 7.951], [6.139, 6.857, 11.0], [0.441, 7.893, 5.998], [5.853, 1.203, 6.483], [0.282, 7.858, 7.64], [1.754, 5.787, 7.741], [6.083, 5.442, 6.94], [8.402, 5.882, 10.263], [2.08, 1.606, 12.806], [0.398, 6.431, 8.45], [9.341, 2.633, 6.422], [6.713, 9.543, 11.146], [3.803, 2.728, 10.152], [2.081, 8.043, 5.726], [0.166, 2.857, 7.324], [4.703, 9.292, 6.317], [3.064, 4.106, 9.894], [6.062, 10.117, 6.828], [10.09, 9.16, 5.417], [5.886, 8.175, 13.36], [6.029, 2.026, 8.944], [9.785, 4.235, 15.308], [9.2, 10.286, 6.193], [0.876, 9.327, 9.558], [1.476, 3.74, 9.552], [0.546, 9.416, 11.116], [9.614, 5.577, 7.855], [1.446, 9.998, 14.286], [5.286, 0.867, 16.888], [9.883, 2.426, 9.998], [6.267, 6.156, 8.383], [8.282, 4.836, 15.438], [4.55, 5.86, 6.474], [2.004, 9.581, 11.818], [10.116, 6.56, 5.487], [7.469, 5.895, 6.167], [5.995, 3.833, 6.944], [8.076, 2.392, 7.402], [7.205, 9.617, 9.644], [1.307, 9.952, 18.416], [9.087, 5.544, 6.278], [9.076, 1.155, 10.71], [3.85, 4.76, 8.645], [10.292, 8.115, 11.758], [10.176, 5.253, 12.084], [7.776, 8.133, 9.25], [9.594, 6.552, 11.279], [6.465, 2.39, 7.426], [6.214, 3.722, 10.969], [0.333, 6.552, 10.018], [6.685, 6.979, 12.635], [8.394, 4.738, 18.164], [6.822, 3.475, 18.795], [4.795, 0.564, 22.178], [8.287, 1.826, 23.757], [6.313, 1.827, 20.009], [1.356, 5.765, 20.141], [4.67, 0.616, 20.095], [6.533, 2.977, 24.186], [9.925, 3.384, 13.922], [8.083, 0.719, 20.08], [10.033, 4.412, 22.655], [8.387, 9.709, 14.235], [4.794, 5.814, 22.173], [10.04, 0.536, 24.131], [1.283, 0.57, 22.174], [4.789, 7.074, 23.754], [3.858, 1.147, 16.228], [6.262, 4.455, 20.432], [10.042, 8.227, 24.184], [8.29, 8.542, 22.371], [4.791, 8.541, 22.366], [6.296, 7.96, 16.866], [5.676, 7.404, 19.953], [4.787, 1.826, 23.757], [10.22, 3.306, 16.545], [1.872, 6.553, 17.419], [8.308, 7.569, 18.408], [7.862, 9.335, 16.076], [3.215, 6.662, 18.8], [1.284, 1.827, 23.756], [8.611, 7.446, 15.698], [1.284, 3.294, 22.364], [1.286, 7.077, 23.751], [3.198, 1.743, 19.629], [8.547, 2.423, 19.178], [10.115, 3.621, 18.606], [6.543, 0.536, 24.129], [4.786, 3.288, 22.362], [3.036, 5.784, 24.116], [10.039, 9.664, 22.658], [8.282, 5.82, 22.174], [3.035, 4.407, 22.652], [8.284, 3.293, 22.366], [1.278, 5.817, 22.171], [3.122, 9.834, 20.582], [3.054, 4.769, 20.559], [0.58, 7.303, 19.009], [10.076, 8.985, 18.502], [9.794, 9.664, 16.54], [3.037, 8.224, 24.182], [0.613, 1.985, 18.929], [6.57, 8.631, 18.812], [8.066, 10.114, 18.35], [6.537, 5.784, 24.13], [10.327, 4.543, 20.452], [6.537, 8.226, 24.188], [4.786, 5.722, 19.88], [6.542, 9.66, 22.66], [8.295, 0.569, 22.176], [1.558, 0.612, 20.001], [7.604, 6.178, 17.017], [6.535, 4.411, 22.657], [6.568, 9.843, 20.522], [10.034, 2.978, 24.184], [3.037, 0.535, 24.125], [8.288, 7.074, 23.758], [3.036, 2.976, 24.182], [3.021, 5.855, 15.855], [9.938, 10.045, 20.332], [1.289, 8.544, 22.36], [10.033, 5.786, 24.126], [3.04, 9.66, 22.657], [4.777, 3.745, 15.357], [7.61, 3.893, 12.714], [1.301, 8.021, 16.255], [2.337, 4.264, 13.95], [1.209, 4.866, 18.24], [1.099, 3.516, 12.253], [3.589, 7.44, 11.587], [6.199, 0.054, 15.774], [5.841, 5.165, 17.871], [0.406, 5.539, 15.254], [1.243, 1.132, 16.4], [8.172, 1.737, 11.878], [5.978, 2.28, 17.32], [6.453, 2.505, 13.848], [5.191, 10.293, 18.185], [6.356, 0.223, 13.048], [5.358, 1.247, 11.428], [4.011, 8.635, 15.474], [1.968, 6.988, 13.686], [10.404, 8.268, 14.506]]}, "run_times": ["melt and quench of 2 cells with the learned potential PET-MAD, 64 runs (164 atoms): 2,105 to 6,146 s each on 4 vCPUs (AMD EPYC, Intel Xeon).", "r²SCAN relaxation, 128 runs (164 atoms): 163 to 2,644 s each on 16 vCPUs (AMD EPYC, Intel Xeon).", "HSE06 single point, 4 runs (164 atoms): 470 to 730 s each on 16 vCPUs (AMD EPYC, Intel Xeon)."]}